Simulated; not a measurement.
{"material": "Sb(0001) on Ta₂C(01−12) (anti-CdI₂ structure)", "family": "metal films on conducting carbides and nitrides", "design": {"metal": "Sb(0001)", "substrate": "Ta2C(01-12)"}, "interface": "Sb(0001) on Ta₂C(01−12) (anti-CdI₂ structure)", "metal_structure": "α-arsenic", "model": "A clean film on a clean face, at 0 K. It is strained to a common cell with at least six of its atoms to a layer, and never to a smaller one or a multiple of that, even where the two lattices match, so it usually meets the face at many different sites. The work of adhesion is the work to part them, or twice the metal's surface energy if that is less. The contact angle follows from it by the Young–Dupré equation.", "method": "r²SCAN+rVV10 with PAW at 450 eV, in the DFT code. The learned potential PET-MAD searched for the face's reconstruction and the film's placing, and DFT relaxed the lowest that it found, with the ceramic's lower half held and the film's outer layers rigid. There is no dipole correction. The metal's surface energy is for the film's own strain, by r²SCAN+rVV10, with its own PAW datasets and a smooth cutoff centred on 300 eV. The crystal was strained in the plane as the film is, and its planes' spacing was relaxed. A slab of eight such planes, with one cell in the plane and so no room to reconstruct, was relaxed along its normal, and counted from that crystal. Left free, its planes had moved sideways by under 0.5 Å. With no strain that method gives 0.29 J/m², against 0.30 at 450 eV in the DFT code. Each material's crystal, the ceramic's surface energy and an insulator's band edges were calculated once beforehand, and aren't among this design's timed runs. The crystals and edges are from the DFT code, and a surface energy whose method isn't given above is from the DFT code.", "check_against_measurements": {"summary": "The work of adhesion was compared with published wetting, mostly read at second hand (Samsonov 1980, Xiao 1996, Nicholas 1998, Frage 2002, and others). Nearly all is of liquid drops, whose works were divided by 0.78, the median ratio of the liquids' measured tensions to the calculated surface energies. Only six pairs on these crystals were scored, too few for a verdict. Changes between Ag, Cu, Co and Ni on TiN were 0.89 J/m² off, against 1.68 for predicting none. The one change of substrate was 2.7 J/m² off, against a single doubtful angle for Co on ZrN, so the least change is supported only for a change of metal. On TiN and TiC, Ag, Cu, Co and Sn came out 0.5 to 1.2 J/m² too high. Pairs that reacted in the laboratory or were disputed were left out, though some are allowed here, such as Co on TiC. The angle was not scored, and the height is unchecked. Those six are all on the rock salt structure. Two that were found later, Cu on Mo₂C and Ag on Ti₂SnC, were missed by 0.1 and 0.2 J/m². The second was calculated to wet fully, so its value is just twice silver's surface energy. The other structures are unchecked, as are films of Sb, Bi and compounds.", "properties": {"work of adhesion": {"bar": "missed, with an error in a change of 1.30 J/m² where at most 0.45 was allowed, on 4 independent changes where 8 were needed", "least_change_taken_as_resolved": "1.5 J/m²"}}}, "caution": "Some of these results are doubtful; see the notes after them.", "work_of_adhesion_J_per_m2": 0.46, "work_to_part_J_per_m2": 1.4, "work_to_part_before_sides_relax_J_per_m2": 1.62, "work_to_part_by_PET_MAD_J_per_m2": 1.19, "given_back_as_sides_relax_J_per_m2": {"film": 0.14, "ceramic": 0.08}, "contact_angle_degrees": 0, "metal_surface_energy_J_per_m2": 0.23, "ceramic_surface_energy_mean_of_both_faces_J_per_m2": 3.46, "first_layer_above_highest_ceramic_atom_angstrom": 2.35, "first_layer_to_nearest_ceramic_atom": {"Sb–Ta": {"least_angstrom": 2.78, "mean_angstrom": 2.87, "film_atoms": 6, "film_atoms_near_the_least": 6, "near_means_within_angstrom": 0.35}, "Sb–C": {"least_angstrom": 2.85, "mean_angstrom": 3.33, "film_atoms": 6, "film_atoms_near_the_least": 1, "near_means_within_angstrom": 0.35}}, "in_the_top_angstrom_of_a_cell_of_the_bare_face": "2 Ta and 1 C", "area_angstrom2": 90.5, "film_principal_strains": [-0.0268, -0.0441], "angle_as_laid_between_film_shortest_in_plane_bond_and_face_shortest_repeat_degrees": 0.0, "k_mesh": [4, 2, 1], "crystals": ["Ta₂C is indexed in P-3m1, with a = 3.103 Å, c = 4.933 Å, as DFT relaxed it. It started from the Crystallography Open Database's entry 8101059, which PET-MAD relaxed first.", "Sb is indexed in R-3m, with a = 4.328 Å, c = 11.344 Å, as DFT relaxed it. It started from the Crystallography Open Database's entry 9009655, which PET-MAD relaxed first."], "structure_relaxed_by_PET_MAD": {"cell_angstrom": [[0.0, 7.295, 0.0], [-12.411, 0.0, 0.0], [0.0, 0.0, 30.465]], "elements": ["Ta", "Ta", "Ta", "Ta", "C", "C", "C", "C", "Ta", "Ta", "Ta", "Ta", "Ta", "Ta", "Ta", "Ta", "C", "C", "C", "C", "Ta", "Ta", "Ta", "Ta", "Ta", "Ta", "Ta", "Ta", "C", "C", "C", "C", "Ta", "Ta", "Ta", "Ta", "Ta", "Ta", "Ta", "Ta", "C", "C", "C", "C", "Ta", "Ta", "Ta", "Ta", "Ta", "Ta", "Ta", "Ta", "C", "C", "C", "C", "Ta", "Ta", "Ta", "Ta", "Sb", "Sb", "Sb", "Sb", "Sb", "Sb", "Sb", "Sb", "Sb", "Sb", "Sb", "Sb", "Sb", "Sb", "Sb", "Sb", "Sb", "Sb", "Sb", "Sb", "Sb", "Sb", "Sb", "Sb", "Sb", "Sb", "Sb", "Sb", "Sb", "Sb", "Sb", "Sb", "Sb", "Sb", "Sb", "Sb"], "positions_angstrom": [[-7.756, 5.422, 5.5], [-4.653, 5.422, 5.5], [-1.55, 5.422, 5.5], [-10.859, 5.422, 5.5], [-9.307, 3.929, 5.597], [-6.204, 3.929, 5.597], [-3.102, 3.929, 5.597], [-12.41, 3.929, 5.597], [-7.756, 2.494, 6.101], [-4.653, 2.494, 6.101], [-1.55, 2.494, 6.101], [-10.858, 2.494, 6.101], [-9.308, 0.162, 7.158], [-6.205, 0.162, 7.158], [-3.102, 0.162, 7.158], [-12.411, 0.162, 7.158], [-7.756, 5.945, 7.527], [-4.653, 5.945, 7.527], [-1.551, 5.945, 7.527], [-10.859, 5.945, 7.527], [-9.308, 4.449, 7.847], [-6.205, 4.449, 7.847], [-3.102, 4.449, 7.847], [-12.41, 4.449, 7.847], [-7.757, 2.131, 8.99], [-4.654, 2.131, 8.99], [-1.551, 2.131, 8.99], [-10.86, 2.131, 8.99], [-9.308, 0.624, 9.308], [-6.206, 0.624, 9.308], [-3.103, 0.624, 9.308], [0.0, 0.624, 9.308], [-7.757, 6.417, 9.651], [-4.653, 6.417, 9.651], [-1.552, 6.415, 9.65], [-10.859, 6.415, 9.65], [-9.314, 4.11, 10.793], [-6.206, 4.102, 10.771], [-3.097, 4.11, 10.792], [-12.411, 4.116, 10.81], [-7.76, 2.606, 11.088], [-4.65, 2.606, 11.088], [-1.544, 2.612, 11.129], [-10.865, 2.611, 11.128], [-9.312, 1.094, 11.468], [-6.206, 1.094, 11.465], [-3.101, 1.094, 11.467], [-12.412, 1.09, 11.469], [-7.742, 6.084, 12.651], [-4.665, 6.084, 12.65], [-1.564, 6.092, 12.672], [-10.844, 6.093, 12.677], [-9.298, 4.623, 12.983], [-6.203, 4.578, 12.947], [-3.109, 4.625, 12.981], [-12.41, 4.645, 12.989], [-7.765, 3.138, 13.136], [-4.645, 3.136, 13.137], [-1.557, 3.141, 13.195], [-10.855, 3.142, 13.194], [-10.337, 6.543, 15.512], [-8.251, 10.094, 15.868], [-14.449, 6.543, 15.513], [-12.398, 9.917, 15.617], [-18.606, 6.464, 15.253], [-16.528, 10.091, 15.862], [-10.39, 11.445, 17.172], [-8.197, 7.593, 17.18], [-14.391, 11.447, 17.173], [-12.393, 7.579, 17.251], [-18.594, 11.546, 17.249], [-16.587, 7.593, 17.177], [-10.328, 8.877, 19.673], [-8.259, 5.229, 19.673], [-14.465, 8.877, 19.673], [-12.396, 5.229, 19.673], [-18.602, 8.877, 19.673], [-16.533, 5.229, 19.673], [-10.328, 6.445, 21.183], [-8.259, 10.092, 21.183], [-14.465, 6.445, 21.183], [-12.396, 10.092, 21.183], [-18.602, 6.445, 21.183], [-16.533, 10.092, 21.183], [-10.328, 11.308, 23.454], [-8.259, 7.661, 23.454], [-14.465, 11.308, 23.454], [-12.396, 7.661, 23.454], [-18.602, 11.308, 23.454], [-16.533, 7.661, 23.454], [-10.328, 8.877, 24.964], [-8.259, 5.229, 24.964], [-14.465, 8.877, 24.964], [-12.396, 5.229, 24.964], [-18.602, 8.877, 24.964], [-16.533, 5.229, 24.964]]}, "structure_relaxed_by_DFT": {"cell_angstrom": [[0.0, 7.295, 0.0], [-12.411, 0.0, 0.0], [0.0, 0.0, 30.465]], "elements": ["Ta", "Ta", "Ta", "Ta", "C", "C", "C", "C", "Ta", "Ta", "Ta", "Ta", "Ta", "Ta", "Ta", "Ta", "C", "C", "C", "C", "Ta", "Ta", "Ta", "Ta", "Ta", "Ta", "Ta", "Ta", "C", "C", "C", "C", "Ta", "Ta", "Ta", "Ta", "Ta", "Ta", "Ta", "Ta", "C", "C", "C", "C", "Ta", "Ta", "Ta", "Ta", "Ta", "Ta", "Ta", "Ta", "C", "C", "C", "C", "Ta", "Ta", "Ta", "Ta", "Sb", "Sb", "Sb", "Sb", "Sb", "Sb", "Sb", "Sb", "Sb", "Sb", "Sb", "Sb", "Sb", "Sb", "Sb", "Sb", "Sb", "Sb", "Sb", "Sb", "Sb", "Sb", "Sb", "Sb", "Sb", "Sb", "Sb", "Sb", "Sb", "Sb", "Sb", "Sb", "Sb", "Sb", "Sb", "Sb"], "positions_angstrom": [[-7.756, 5.422, 5.5], [-4.653, 5.422, 5.5], [-1.55, 5.422, 5.5], [-10.859, 5.422, 5.5], [-9.307, 3.929, 5.597], [-6.204, 3.929, 5.597], [-3.102, 3.929, 5.597], [-12.41, 3.929, 5.597], [-7.756, 2.494, 6.101], [-4.653, 2.494, 6.101], [-1.55, 2.494, 6.101], [-10.858, 2.494, 6.101], [-9.308, 0.162, 7.158], [-6.205, 0.162, 7.158], [-3.102, 0.162, 7.158], [-12.411, 0.162, 7.158], [-7.756, 5.945, 7.527], [-4.653, 5.945, 7.527], [-1.551, 5.945, 7.527], [-10.859, 5.945, 7.527], [-9.308, 4.449, 7.847], [-6.205, 4.449, 7.847], [-3.102, 4.449, 7.847], [-12.41, 4.449, 7.847], [-7.757, 2.131, 8.99], [-4.654, 2.131, 8.99], [-1.551, 2.131, 8.99], [-10.86, 2.131, 8.99], [-9.308, 0.624, 9.308], [-6.206, 0.624, 9.308], [-3.103, 0.624, 9.308], [0.0, 0.624, 9.308], [-7.757, 6.416, 9.63], [-4.654, 6.415, 9.63], [-1.552, 6.412, 9.622], [-10.858, 6.412, 9.623], [-9.316, 4.105, 10.755], [-6.205, 4.103, 10.739], [-3.093, 4.105, 10.756], [-12.41, 4.108, 10.779], [-7.76, 2.614, 11.072], [-4.65, 2.614, 11.072], [-1.544, 2.614, 11.113], [-10.865, 2.614, 11.112], [-9.313, 1.096, 11.454], [-6.205, 1.1, 11.449], [-3.097, 1.096, 11.453], [-12.41, 1.087, 11.455], [-7.751, 6.092, 12.594], [-4.656, 6.092, 12.594], [-1.564, 6.086, 12.607], [-10.843, 6.086, 12.608], [-9.302, 4.613, 12.932], [-6.204, 4.578, 12.914], [-3.105, 4.614, 12.932], [-12.41, 4.622, 12.949], [-7.769, 3.146, 13.122], [-4.639, 3.146, 13.122], [-1.56, 3.132, 13.189], [-10.848, 3.133, 13.186], [-10.34, 6.548, 15.415], [-8.238, 10.096, 15.839], [-14.453, 6.55, 15.418], [-12.401, 9.86, 15.565], [-18.609, 6.371, 15.135], [-16.554, 10.092, 15.833], [-10.392, 11.457, 17.104], [-8.189, 7.57, 17.077], [-14.401, 11.455, 17.099], [-12.396, 7.542, 17.206], [-18.601, 11.559, 17.265], [-16.607, 7.567, 17.075], [-10.327, 8.905, 19.633], [-8.259, 5.257, 19.633], [-14.464, 8.905, 19.633], [-12.396, 5.257, 19.633], [-18.601, 8.905, 19.633], [-16.533, 5.257, 19.633], [-10.327, 6.473, 21.144], [-8.259, 10.121, 21.144], [-14.464, 6.473, 21.144], [-12.396, 10.121, 21.144], [-18.601, 6.473, 21.144], [-16.533, 10.121, 21.144], [-10.327, 11.336, 23.415], [-8.259, 7.689, 23.415], [-14.464, 11.336, 23.415], [-12.396, 7.689, 23.415], [-18.601, 11.336, 23.415], [-16.533, 7.689, 23.415], [-10.327, 8.905, 24.925], [-8.259, 5.257, 24.925], [-14.464, 8.905, 24.925], [-12.396, 5.257, 24.925], [-18.601, 8.905, 24.925], [-16.533, 5.257, 24.925]]}, "work_of_adhesion_is_capped": "The calculated work to part is larger than the metal's own work of cohesion, so the work of adhesion is the latter. The work to part is the interface's, and a margin of under about 0.1 J/m² doesn't settle which would break first.", "notes_on_the_results": {"warnings": ["To fit the cell, the film's area is reduced by over 5%. The metal's surface energy is that strained film's. The comparison with measurements used unstrained ones, so it doesn't test this one.", "The work to part, the contact angle and any cap on the work of adhesion are the strained film's too. A thick film or a drop would shed the strain, and its values would need a less strained cell."]}, "run_times": ["search of a film's placings with PET-MAD (96 atoms): 125 s on 16 vCPUs (AMD EPYC).", "r²SCAN+rVV10 relaxation of a slab, 5 runs (36 to 96 atoms): 29 to 170 s each on 16 vCPUs (AMD EPYC, Intel Xeon).", "r²SCAN+rVV10 relaxation of a metal's crystal and slab, 4 runs (8 atoms): 15 to 89 s each on 16 vCPUs (AMD EPYC, Intel Xeon)."]}